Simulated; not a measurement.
{"title": "On HfF₄(100) with one added HfF₄ unit, one Hf atom takes 2 OCH₃ in exchange for the surface's halide", "sort": "ligand exchange", "process": "A model of a step in thermal atomic layer etching. Materials and reagents are varied systematically, so this pair needn't be a known or workable etch.", "surface": "HfF₄(100) with one added HfF₄ unit. The reacting atom is the added Hf. As prepared it has 6 F as neighbours, of which 2 F are terminal. But the starting surface here is a rebuilt form that a search found, 0.09 eV below the prepared one in r²SCAN+rVV10, in which the Hf atom has 6 F as neighbours.", "notation": "Each energy is that of its equation's right side less the left, so it's negative where energy is released. What isn't in square brackets is a gas.", "series": [{"series": "On fluorides and fluorinated surfaces, a metal atom takes 2 OCH₃ in exchange for the surface's halide", "what_changes": "the surface", "here": "HfF₄(100) with one added HfF₄ unit"}, {"series": "On surfaces of HfF₄, a metal atom takes 2 OCH₃ in exchange for the surface's halide", "what_changes": "the face or the site", "here": "HfF₄(100) with one added HfF₄ unit"}, {"series": "On HfF₄(100) with one added HfF₄ unit, one Hf atom takes 2 of an anionic ligand in exchange for the surface's halide", "what_changes": "the ligand", "here": "OCH₃"}, {"series": "On HfF₄(100) with one added HfF₄ unit, one Hf atom takes one OCH₃ after another", "what_changes": "their number", "here": 2}], "method": {"slab": "The slab was cut from the crystal, at r²SCAN+rVV10's lattice, as a stoichiometric and nonpolar one whose ending the learned potential PET-MAD chose. Both its sides were relaxed in r²SCAN+rVV10 before its lowest atoms were held. One formula unit was then put on top, in the lowest place that the potential found, as a model of a rough surface. A search with that potential then led to a lower form of its top, which DFT confirmed and relaxed. For this record DFT relaxed all but the 54 held atoms of the slab's 165 (Hf₃₃F₁₃₂), in a periodic cell of 12.51 by 12.51 Å at 104° (1.52 nm²) that is 35 Å high.", "dft": "Plane-wave PAW DFT in our DFT code, with a cutoff of 570 eV (around which the plane waves fade out), the Γ point alone, Gaussian smearing of 0.02 eV and a dipole correction. Each gas is one molecule in a box, at the same cutoff. Structures were converged on r²SCAN+rVV10's own forces, to 0.03 eV/Å unless a doubt says otherwise, by our optimiser, in which a learned potential only chooses the next point. Each energy is then a single point with a search for lower electronic states, magnetic ones included. The values in HSE06-D3(BJ), rev-vdW-DF2, RPBE and ωB97M-V are such single points on r²SCAN+rVV10's structures, and not those methods' own minima or saddles. RPBE has no dispersion term, so can put a state that dispersion binds, as it does a large adsorbed molecule, far too high.", "search": "Each changed surface was searched with the potential PET-MAD-S 1.6, learned from r²SCAN without spin, with D3(BJ) added, in 144 to 576 relaxations from random starts, short hot dynamics, ligands placed anew and hops of anions. Only forms in which every ligand is whole and bonded to the reacting atom, and no other metal atom has moved by over 1.6 Å, were counted. Those counts include a deeper search, from new starts and with more moves of anions, for the surface with 2 OCH₃ on its Hf atom and 2 F fewer and the surface without its Hf atom and 4 F. The vacancy was also searched without the limit on moves, which gained 0.1 eV at most. More starts were then made from these states' forms and their relatives' (with other ligands, or more or fewer, on this slab or a like one), and most were first relaxed and ranked with a second learned potential. Such a start led DFT to the given form of [the starting surface] and [the surface with 1 OCH₃ on its Hf atom and 1 F fewer]. This record's counts and times leave out that ranking, and the starts that weren't kept. Molecules' shapes and spins were searched with the learned potential OrbMol-v2. DFT relaxed the lowest one or few of each, and its own lowest is given. A lower form may exist.", "crystal": "The bulk crystal is HfF₄ in the space group C2/c, relaxed in r²SCAN+rVV10, with a 3×3×4 mesh of k-points."}, "known_errors": ["This sort missed our check against the temperatures at which chlorosilanes and TiCl₄ begin to etch fluoride powders, which tests only an order. Over 17 cases, the energy of an atom's whole removal from one flat face in r²SCAN+rVV10 put 28 of 38 like pairs (74%) in the measured order, where the mark was 75% and chance gives 50%. Those cases rest on seven slabs, and no other ligand or sort of surface was tested.", "A search with twice the effort and another seed led DFT to a form of one of the changed surfaces over 0.1 eV lower in 11 of 46 repeated cases (by up to 1.33 eV). Those repeats were made without any deeper search. On halides, slabs with 1.5 to 2.1 times the atoms changed 12 cases' energies by 0.076 eV on average (2.1% of their mean size), and by at most 0.22. VASP, on the same structures and where it found the same total moments, changed 26 cases' energies by 0.035 eV on average (1.3% of their mean size), and by at most 0.18. A finer k-mesh changed 24 cases' energies by 0.007 eV on average (0.2% of their mean size), and by at most 0.08.", "With two or more ligands on the atom, one search alone can miss a far lower form. ", "Molecules and crystals passed our check of the changes between like cases, against measured or tabulated enthalpies, which include the vibrations that these energies lack. r²SCAN+rVV10's mean errors, with their shares of the enthalpies' mean size, were 0.17 eV (5%) for 19 sublimations of halides, 0.10 eV (9%) for 13 gaseous dimers and adducts, 0.31 eV (33%) for 9 gas reactions that each exchange two to four F for Cl (half of it from InF₃ alone) and 0.33 eV (35%) for 4 reactions that form gaseous acetylacetonates. In the first two groups its values mostly lie above the enthalpies. On r²SCAN+rVV10's structures the four shares were 4, 8, 50 and 52% in HSE06-D3(BJ); 11, 10, 39 and 46% in rev-vdW-DF2; 43, 42, 41 and 53% in RPBE; 4, 5, 35 and 24% in ωB97M-V.", "Energies are electronic ones, extrapolated to no smearing, with no zero-point, thermal or entropy terms and no spin–orbit coupling. They hold for this slab and coverage, and the slab's size wasn't varied for this case.", "These are differences between minima. No barrier was calculated, nor any decomposition of the ligands, and each gas is the one written molecule, though some would condense or form larger ones."], "values": [{"quantity": "energy to take up the last ligand from its acid", "definition": "[the surface with 1 OCH₃ on its Hf atom and 1 F fewer] + CH₃OH → [the surface with 2 OCH₃ on its Hf atom and 2 F fewer] + HF", "eV": {"r²SCAN+rVV10": 0.14, "HSE06-D3(BJ)": 0.09, "rev-vdW-DF2": 0.11, "RPBE": 0.26, "ωB97M-V": 0.12}, "agreement": "The 4 methods with dispersion agree on the sign, and span 0.05 eV, or 36% of r²SCAN+rVV10's value. RPBE, without dispersion, has the same sign as r²SCAN+rVV10."}, {"quantity": "energy for the atom to leave with its ligands", "definition": "[the surface with 2 OCH₃ on its Hf atom and 2 F fewer] → [the surface without its Hf atom and 4 F] + HfF₂(OCH₃)₂", "eV": {"r²SCAN+rVV10": 2.89, "HSE06-D3(BJ)": 2.25, "rev-vdW-DF2": 1.91, "RPBE": -0.53, "ωB97M-V": 2.94}, "agreement": "The 4 methods with dispersion agree on the sign, and span 1.03 eV, or 36% of r²SCAN+rVV10's value. RPBE, without dispersion, has the opposite sign to r²SCAN+rVV10."}, {"quantity": "energy for the atom to leave as its plain halide", "definition": "[the starting surface] → [the surface without its Hf atom and 4 F] + HfF₄", "eV": {"r²SCAN+rVV10": 2.21, "HSE06-D3(BJ)": 1.61, "rev-vdW-DF2": 1.27, "RPBE": -0.78, "ωB97M-V": 2.27}, "agreement": "The 4 methods with dispersion agree on the sign, and span 1.00 eV, or 45% of r²SCAN+rVV10's value. RPBE, without dispersion, has the opposite sign to r²SCAN+rVV10."}, {"quantity": "energy of the whole removal from this site", "definition": "[the starting surface] + 2 CH₃OH → [the surface without its Hf atom and 4 F] + HfF₂(OCH₃)₂ + 2 HF", "eV": {"r²SCAN+rVV10": 3.02, "HSE06-D3(BJ)": 2.32, "rev-vdW-DF2": 2.02, "RPBE": 0.13, "ωB97M-V": 3.02}, "agreement": "The 4 methods with dispersion agree on the sign, and span 1.00 eV, or 33% of r²SCAN+rVV10's value. RPBE, without dispersion, has the same sign as r²SCAN+rVV10."}, {"quantity": "energy of the whole removal from the bulk crystal", "definition": "[one Hf atom's share of the bulk crystal] + 2 CH₃OH → HfF₂(OCH₃)₂ + 2 HF", "eV": {"r²SCAN+rVV10": 3.53, "HSE06-D3(BJ)": 3.1, "rev-vdW-DF2": 2.73, "RPBE": 1.4, "ωB97M-V": 3.52}, "agreement": "The 4 methods with dispersion agree on the sign, and span 0.80 eV, or 23% of r²SCAN+rVV10's value. RPBE, without dispersion, has the same sign as r²SCAN+rVV10."}, {"quantity": "energy to take up the last ligand from another reagent", "definition": "[the surface with 1 OCH₃ on its Hf atom and 1 F fewer] + Si(CH₃)₃(OCH₃) → [the surface with 2 OCH₃ on its Hf atom and 2 F fewer] + SiF(CH₃)₃", "eV": {"r²SCAN+rVV10": -0.41, "HSE06-D3(BJ)": -0.42, "rev-vdW-DF2": -0.39, "RPBE": -0.36, "ωB97M-V": -0.4}, "agreement": "The 4 methods with dispersion agree on the sign, and span 0.03 eV, or 7% of r²SCAN+rVV10's value. RPBE, without dispersion, has the same sign as r²SCAN+rVV10."}, {"quantity": "energy of the whole removal from this site by that reagent", "definition": "[the starting surface] + 2 Si(CH₃)₃(OCH₃) → [the surface without its Hf atom and 4 F] + HfF₂(OCH₃)₂ + 2 SiF(CH₃)₃", "eV": {"r²SCAN+rVV10": 1.92, "HSE06-D3(BJ)": 1.3, "rev-vdW-DF2": 1.01, "RPBE": -1.1, "ωB97M-V": 1.99}, "agreement": "The 4 methods with dispersion agree on the sign, and span 0.98 eV, or 51% of r²SCAN+rVV10's value. RPBE, without dispersion, has the opposite sign to r²SCAN+rVV10."}], "notes": ["HSE06-D3(BJ), rev-vdW-DF2 and above all RPBE put the prepared surface below the rebuilt one, which shifts their values wherever only one side is rebuilt."], "states": {"about": "All of these are r²SCAN+rVV10's, unless a key names another method. An atom's number is its place in the cell, and a bonded neighbour is any atom within about 1.3 times the sum of the covalent radii. A slab's gap and edges are those of the whole thin slab at its k-points, surface states and underside included, so they aren't the material's own. Where a molecule has no bound empty level, its LUMO is a state of its box. The dipole is the whole cell's, and is positive where its positive end is on top. Numbers differ from state to state. Positions are those of the reacting atom, its ligands and their bonded neighbours, or of the atoms around a vacancy, with the vacuum along +z.", "each": [{"state": "the starting surface", "formula": "Hf₃₃F₁₃₂", "other_starts_relaxed_by_dft_lie_higher_by_eV": [0.09], "bonded_neighbours_Å": {"Hf161": "F165 1.88, F150 1.98, F163 2.03, F162 2.05, F144 2.06, F164 2.07"}, "bonds_that_tie_it_to_the_surface_Å": {"Hf161": [1.98, 2.03, 2.05, 2.06, 2.07]}, "bader_charges_e": {"Hf161": 2.91}, "gap_eV": {"r²SCAN+rVV10": 5.83, "HSE06-D3(BJ)": 7.43}, "band_edges_from_the_vacuum_eV": {"r²SCAN+rVV10": {"highest_filled": -10.15, "lowest_empty": -4.32}, "HSE06-D3(BJ)": {"highest_filled": -11.32, "lowest_empty": -3.89}}, "dipole_e_Å": 0.37, "positions_Å": "F144 2.66 -0.51 17.29; F150 2.11 -2.61 18.68; Hf161 2.89 -0.89 19.29; F162 3.44 1.08 19.09; F163 0.98 -0.21 19.30; F164 4.79 -1.47 18.71; F165 3.14 -1.11 21.14"}, {"state": "the surface with 1 OCH₃ on its Hf atom and 1 F fewer", "formula": "Hf₃₃CH₃OF₁₃₁", "other_starts_relaxed_by_dft_lie_higher_by_eV": [0.08, 0.08, 0.27, 0.43], "bonded_neighbours_Å": {"Hf161": "F162 1.89, F150 1.99, F164 2.04, F163 2.06, F144 2.07, O165 2.10"}, "bonds_that_tie_it_to_the_surface_Å": {"Hf161": [1.99, 2.04, 2.06, 2.07]}, "ligands'_bonds_to_metal_atoms_Å": ["OCH₃: O165–Hf29 2.14, O165–Hf161 2.10"], "rise_from_its_starting_place_Å": -0.04, "bader_charges_e": {"Hf161": 2.89, "O165": -1.22, "sum over the ligands": -0.61}, "gap_eV": {"r²SCAN+rVV10": 5.43, "HSE06-D3(BJ)": 6.78}, "dipole_e_Å": 0.62}, {"state": "the surface with 2 OCH₃ on its Hf atom and 2 F fewer", "formula": "Hf₃₃C₂H₆O₂F₁₃₀", "other_starts_relaxed_by_dft_lie_higher_by_eV": [0.01, 0.08, 0.35, 0.36], "bonded_neighbours_Å": {"Hf161": "O164 1.88, O169 2.12, F150 2.00, F144 2.06, F163 2.08, F162 2.08"}, "bonds_that_tie_it_to_the_surface_Å": {"Hf161": [2.0, 2.06, 2.08, 2.08]}, "ligands'_bonds_to_metal_atoms_Å": ["OCH₃: O164–Hf161 1.88", "OCH₃: O169–Hf29 2.13, O169–Hf161 2.12"], "rise_from_its_starting_place_Å": -0.04, "bader_charges_e": {"Hf161": 2.82, "O164": -1.21, "O169": -1.23, "sum over the ligands": -1.18}, "gap_eV": {"r²SCAN+rVV10": 5.01, "HSE06-D3(BJ)": 6.27}, "band_edges_from_the_vacuum_eV": {"r²SCAN+rVV10": {"highest_filled": -8.27, "lowest_empty": -3.26}, "HSE06-D3(BJ)": {"highest_filled": -9.09, "lowest_empty": -2.83}}, "dipole_e_Å": 1.25, "positions_Å": "Hf29 5.77 -1.87 16.86; F144 2.74 -0.57 17.25; F150 2.08 -2.65 18.66; Hf161 2.96 -0.95 19.26; F162 3.46 1.05 19.06; F163 1.02 -0.22 19.22; O164 3.10 -1.14 21.12; C165 3.08 -1.26 22.52; H166 3.84 -1.97 22.84; H167 3.28 -0.28 22.97; H168 2.10 -1.60 22.84; O169 4.95 -1.53 18.80; C170 6.00 -1.28 19.79; H171 6.97 -1.60 19.39; H172 5.77 -1.87 20.68; H173 6.05 -0.22 20.02"}, {"state": "CH₃OH", "formula": "CH₄O", "bonded_neighbours_Å": {"H1": "O2 0.96"}, "bader_charges_e": {"H1": 0.56, "O2": -1.11}}, {"state": "HF", "formula": "HF", "bonded_neighbours_Å": {"H1": "F2 0.92"}, "bader_charges_e": {"H1": 0.72, "F2": -0.72}}, {"state": "the surface without its Hf atom and 4 F", "formula": "Hf₃₂F₁₂₈", "other_starts_relaxed_by_dft_lie_higher_by_eV": [0.29], "bonded_neighbours_Å": {"F144": "Hf24 1.88", "F149": "Hf32 1.87", "F160": "Hf29 1.87", "Hf24": "F144 1.88, F145 1.91, F123 2.11, F118 2.12, F132 2.16, F117 2.19, F133 2.23", "Hf25": "F143 1.87, F133 2.01, F119 2.02, F110 2.02, F124 2.04, F116 2.11", "Hf32": "F149 1.87, F111 2.06, F138 2.06, F135 2.07, F115 2.09, F140 2.13, F137 2.18", "Hf27": "8 F at 2.06 to 2.13"}, "gap_eV": {"r²SCAN+rVV10": 6.04, "HSE06-D3(BJ)": 7.61}, "dipole_e_Å": 0.0, "positions_Å": "Hf24 2.93 2.69 17.87; Hf25 -0.49 0.46 17.83; Hf27 2.47 -0.37 15.09; Hf32 2.19 -4.04 16.97; F144 3.65 1.93 19.43; F149 2.15 -3.84 18.83; F160 5.85 -2.02 18.85"}, {"state": "HfF₂(OCH₃)₂", "formula": "HfC₂H₆O₂F₂", "bonded_neighbours_Å": {"Hf1": "O9 1.90, O4 1.90, F2 1.91, F3 1.91"}, "bader_charges_e": {"Hf1": 2.7, "F2": -0.72, "F3": -0.72, "O4": -1.26, "O9": -1.26}, "homo_lumo_gap_eV": {"r²SCAN+rVV10": 6.67, "HSE06-D3(BJ)": 7.27}, "positions_Å": "Hf1 8.11 7.62 9.37; F2 9.79 6.82 8.96; F3 6.79 6.25 9.57; O4 8.26 8.58 10.99; C5 8.32 9.40 12.13; H6 8.02 10.42 11.88; H7 7.65 9.02 12.90; H8 9.34 9.42 12.52; O9 7.60 8.76 7.94; C10 7.24 9.71 6.98; H11 7.88 9.62 6.10; H12 6.20 9.55 6.67; H13 7.33 10.72 7.38"}, {"state": "HfF₄", "formula": "HfF₄", "bonded_neighbours_Å": {"Hf1": "F5 1.89, F2 1.89, F4 1.89, F3 1.89"}, "bader_charges_e": {"Hf1": 2.78, "F5": -0.69}}, {"state": "Si(CH₃)₃(OCH₃)", "formula": "SiC₄H₁₂O", "bonded_neighbours_Å": {"Si1": "O14 1.65, C6 1.86, C10 1.87, C2 1.87"}, "bader_charges_e": {"Si1": 3.05, "C10": -0.73, "O14": -1.42}}, {"state": "SiF(CH₃)₃", "formula": "SiC₃H₉F", "bonded_neighbours_Å": {"Si1": "F2 1.61, C11 1.86, C3 1.86, C7 1.86"}, "bader_charges_e": {"Si1": 3.06, "F2": -0.88, "C11": -0.75}}]}, "run_times": ["r²SCAN+rVV10 relaxation in our DFT code, with the learned potential PET-MAD choosing the steps, 16 runs (160 to 173 atoms): 95 to 635 s each on 16 vCPUs (AMD EPYC, AMD EPYC 9755, Intel Xeon).", "r²SCAN+rVV10 single point in our DFT code, with a search for lower electronic states, 16 runs (160 to 173 atoms): 277 to 688 s each on 16 vCPUs (AMD EPYC, AMD EPYC 9755, Intel Xeon).", "search for low forms with the learned potential PET-MAD and D3(BJ), 7 runs (160 to 173 atoms): 2,885 to 6,063 s each on 16 vCPUs (AMD EPYC, Intel Xeon).", "search for low forms with the learned potential PET-MAD and D3(BJ) (165 atoms): 3,298 s on 32 vCPUs (AMD EPYC).", "rev-vdW-DF2 single point in our DFT code, with a search for lower electronic states, 5 runs (160 to 173 atoms): 113 to 274 s each on 16 vCPUs (AMD EPYC, AMD EPYC 9755, Intel Xeon).", "RPBE single point in our DFT code, with a search for lower electronic states, 5 runs (160 to 173 atoms): 76 to 244 s each on 16 vCPUs (AMD EPYC, AMD EPYC 9755).", "HSE06-D3(BJ) single point in our DFT code, with a search for lower electronic states, 3 runs (165 to 173 atoms): 26 to 35 s each on one H100.", "ωB97M-V single point in our DFT code, with a search for lower electronic states, 3 runs (165 to 173 atoms): 86 to 117 s each on one H100.", "search for a molecule's low forms with the learned potential OrbMol-v2, 6 runs (2 to 18 atoms): 9 to 34 s each on 8 vCPUs (AMD EPYC, Intel Xeon).", "r²SCAN+rVV10 relaxation of a molecule in our DFT code, with the learned potential OrbMol-v2 choosing the steps, 6 runs (2 to 18 atoms): 12 to 45 s each on 16 vCPUs (AMD EPYC).", "r²SCAN+rVV10 single point of a molecule in our DFT code, with a search for lower electronic states, 6 runs (2 to 18 atoms): 32 to 104 s each on 8 vCPUs (AMD EPYC).", "rev-vdW-DF2 single point of a molecule in our DFT code, with a search for lower electronic states, 6 runs (2 to 18 atoms): 18 to 39 s each on 8 vCPUs (AMD EPYC).", "RPBE single point of a molecule in our DFT code, with a search for lower electronic states, 6 runs (2 to 18 atoms): 9 to 25 s each on 8 vCPUs (AMD EPYC).", "HSE06-D3(BJ) single point of a molecule in our DFT code, with a search for lower electronic states, 3 runs (2 to 14 atoms): 19 to 38 s each on 8 vCPUs (AMD EPYC).", "ωB97M-V single point of a molecule in our DFT code, with a search for lower electronic states, 2 runs (2 to 6 atoms): 66 to 80 s each on 8 vCPUs (AMD EPYC).", "HSE06-D3(BJ) single point in our DFT code, with a search for lower electronic states, 2 runs (160 atoms): 26 to 27 s each on one H200.", "ωB97M-V single point in our DFT code, with a search for lower electronic states, 2 runs (160 atoms): 71 to 72 s each on one H200.", "HSE06-D3(BJ) single point of a molecule in our DFT code, with a search for lower electronic states, 3 runs (5 to 18 atoms): 10 to 11 s each on one H200.", "ωB97M-V single point of a molecule in our DFT code, with a search for lower electronic states, 3 runs (13 to 18 atoms): 18 to 20 s each on one H200.", "ωB97M-V single point of a molecule in our DFT code, with a search for lower electronic states (5 atoms): 17 s on one H100.", "a run of our DFT code that needed more memory (14 atoms): 55 s on 8 vCPUs (AMD EPYC).", "r²SCAN+rVV10 single point of the bulk crystal in our DFT code, with a search for lower electronic states (30 atoms): 32 s on 16 vCPUs (AMD EPYC).", "rev-vdW-DF2 single point of the bulk crystal in our DFT code, with a search for lower electronic states (30 atoms): 13 s on 16 vCPUs (AMD EPYC).", "RPBE single point of the bulk crystal in our DFT code, with a search for lower electronic states (30 atoms): 12 s on 16 vCPUs (AMD EPYC).", "HSE06-D3(BJ) single point of the bulk crystal in our DFT code, with a search for lower electronic states (30 atoms): 26 s on one H200.", "ωB97M-V single point of the bulk crystal in our DFT code, with a search for lower electronic states (30 atoms): 43 s on one H200."]}